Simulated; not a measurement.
{"formula": "SrTaF7", "space_group": "P2_1/m", "property": "point defect", "of": {"defect": "La on Sr's site"}, "method": {"name": "r²SCAN supercell at one k-point, searched from several starting structures in PBEsol, corrected for its size, and set against HSE06's band edges", "program": "VASP 6.6.1, with our DFT code for the band edges and the permittivity, and pydefect 0.10.1 for the correction", "known_error": "Twenty donors' levels were 0.15 eV from measured ones on average, but the seven deeper than 0.1 eV were 0.4 off and the worst 1.4; formation energies were 0.5 eV off for Schottky and Frenkel pairs, nearly all in halides, and a like calculation of neutral oxygen vacancies was 0.8 eV off."}, "notes": ["Charges from +1 to −1 were calculated, in a supercell of 72 atoms whose images lie 9.9 Å apart. There, at one mean-value k-point, away from Γ, VASP relaxed eight defect structures with PBEsol, and then, with r²SCAN, the best at each charge that the defect held. A relaxation stops, often at its first step in the second functional, once it is predicted to gain under 4 meV more in the first or 8 meV in the second, and that gain is counted. One that runs out of steps may have up to 50 meV left. The size correction (after Kumagai and Oba) uses a static permittivity of 7.7 to 8.6 by axis.", "The remaining notes are on the crystal's structure and ground state.", "The gap of a halide in r²SCAN is typically 25 to 35% too narrow, by our tests."], "caution": "Some of these results are doubtful; see the notes after them.", "values": {"host_band_gap_eV": 7.85, "stable_charges": [1, 0], "further_charges_may_be_stable": true, "transition_levels": [{"charges": "+1/0", "above_valence_band_eV": 6.02, "below_conduction_band_eV": 1.83, "kind": "electron localised at the defect"}], "formation_energy_with_fermi_level_at_valence_band_top_eV": {"+1": -6.2, "0": -0.18}, "formation_energy_with_fermi_level_in_mid_gap_eV": -2.28, "growth_for_these_energies": {"favours_the_defect": "most", "chemical_potentials_from_elements_at_0_K_eV": {"La": -5.6, "Sr": -5.35}, "in_equilibrium_with": ["solid TaF₅ from the Materials Project", "solid LaF₃ from the Materials Project", "solid Ta₂F₅ (structure by analogy)"]}, "unpaired_electrons": {"+1": 0, "0": 1}, "capture_of_a_carrier": {"charge_before": 0, "captures": "hole", "zero_phonon_line_eV": 6.02, "relaxation_energy_eV": 1.3, "mean_phonon_energy_meV": 66, "huang_rhys_factor": 19.7, "classical_barrier_to_nonradiative_capture_eV": 4.27, "emission_peak_if_radiative_eV": 4.72, "emission_width_at_300_K_eV": 0.75}}, "structure": {"cell": {"a": 4.875, "b": 7.218, "c": 6.718, "beta": 94.29}, "sites": [["Sr", "2e", 0.031, 0.25, 0.3169], ["Ta", "2e", 0.4644, 0.25, 0.7817], ["F", "2e", 0.1671, 0.25, 0.9542], ["F", "2e", 0.5837, 0.25, 0.5053], ["F", "2e", 0.649, 0.25, 0.0514], ["F", "4f", 0.1923, 0.0758, 0.6412], ["F", "4f", 0.3239, 0.5264, 0.2155]], "relaxed_in": "r²SCAN", "starting_structure": "a calculated one from the Materials Project"}, "ground_state": {"method": "r²SCAN", "program": "our DFT code", "energy_above_hull_meV_per_atom": 0, "magnetic_order": "none"}, "notes_on_the_results": {"notes": ["Its formation energy is below zero at every Fermi level, so either the crystal takes up this defect in bulk, or a competing phase that would limit it isn't listed.", "Aligned by the mean electrostatic potential, HSE06's valence-band top lies 1.09 eV below r²SCAN's, and its conduction-band bottom 0.49 eV above r²SCAN's, whose gap is 6.26 eV with the supercell's settings. These values leave out spin–orbit coupling, which narrows the ground state's gap by 0.04 eV. Unless it is said below, a deep level stays put while those edges move, so its depth changes by that edge's shift.", "At the level (+1/0) the electron is localised on a single Ta (one with 7 F neighbours). Its energy is taken from the orbital that it fills, in the distorted cell with that orbital empty, since r²SCAN would spread it out, and moves with the conduction-band bottom from r²SCAN to HSE06. It isn't known whether the defect can turn negative, since no starting structure put a second electron into the first one's distortion.", "At a charge of +1, it has 10 F at 2.41 to 2.78 Å, where Sr had 10 F at 2.48 to 2.89 Å. At a charge of 0 the defect has the localised electron. 82% of its orbital is on one Ta. The Ta's 7 bonds to F, of 1.91 to 2.05 Å, lengthen by 0.07 Å.", "At a charge of 0 the defect can capture a hole from the valence-band top, which frees 6.02 eV. The atoms then move, by 2.4 amu^½ Å in mass-weighted distance, and give 1.30 eV to phonons, so the emission peaks at 4.72 eV. Of that relaxation, 0.50 eV is the correction for the cell's size, mostly for the ions' polarisation beyond it. The motion and its forces are only those within the cell. By the forces that set off that motion, the phonons' mean energy is 66 meV, and so the Huang–Rhys factor is 20. That makes the band 0.69 eV wide at half its height in the cold, and 0.75 eV at 300 K. The two states' parabolas cross 4.3 eV up, which is the classical barrier to capture without light. Any error in HSE06's gap passes into these energies. Stiff modes rule the phonons' mean energy, so the Huang–Rhys factor is a lower bound. The hole is taken from its band's edge, though by this method it first traps itself in this crystal, by 1.61 eV, which would lower the zero-phonon line by as much. In our tests in GaN, this method's emission peaks were 0.15 to 0.9 eV too low.", "Where La has a partly filled d or f shell, its levels are less sure, since r²SCAN misplaces such a shell. At a charge of −1 the extra electrons spread widely from each of the search's usual starting structures that settled in PBEsol, whose conduction band lies too low. A DX centre isn't ruled out.", "By this method an electron also traps itself in the perfect crystal, by 1.27 eV, so no more than the rest of its depth binds it to the defect.", "F₂ is taken as no richer than at 1000 K and 1 bar, and all else is at 0 K. With the Fermi level less than 6.20 eV above the valence-band top its energy is below zero, so it would form until it had pushed the Fermi level back.", "Only the nearest neighbours are listed, so longer bonds may be left out. HSE06 often makes so wide a gap too narrow, by a few tenths of an eV or, in the widest, by over 2 eV, so levels may lie further from one edge or both than is given, and one just inside the true gap may be missed. The edges' error also passes into the formation energies of charged states, and of those with a shallow or localised carrier."]}, "run_times": {"this_property": ["Our DFT code, r²SCAN single point (18 atoms, 40 k-points): 8 s on 4 vCPUs (AMD EPYC).", "Our DFT code, HSE06 single point with band energies (18 atoms, 24 k-points, bands at 2 k-points): 48 s on 16 vCPUs (AMD EPYC).", "Our DFT code, r²SCAN single point with band energies (18 atoms, 72 k-points, bands at 4 k-points): 11 s on 4 vCPUs (AMD EPYC).", "Our DFT code, r²SCAN DFPT Γ-point phonons, permittivity and Born charges with their ground state (18 atoms, 40 k-points, further k-points of its own for the field's response): 30 s on 16 vCPUs (AMD EPYC).", "pydefect, finite-size charge corrections, 15 runs: 2 to 3 s each on 4 vCPUs, summing to 34 s.", "Its runs, timed or not, include those on the perfect crystal, and any on an element, but not those behind its hull of competing phases."]}}